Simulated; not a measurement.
{"formula": "Co2RhPt3", "space_group": "Cmmm", "property": "relaxed structure and formation energy", "method": {"name": "r²SCAN", "program": "dft", "known_error": "On magnetic metals in our tests, it missed measured formation enthalpies by 0.08 eV per atom and volumes by 2% on average. Its competing phases and elements may have used any of our builds. Put on one zero, their energies agreed within 0.13 meV per atom in nine of ten, but about one magnetic run in fifty ended in another state."}, "notes": ["A learned potential took the relaxation's first steps, and DFT finished it. No distortion of lower symmetry was looked for, except any that an order of spins or orbitals brings, so the crystal may be unstable against one.", "The values with spin–orbit coupling rest on a further run, with no atom moved and the spins started along c. All the others leave it out.", "The hull is built from a list of measured and predicted phases of these elements, in the same method. Most of those were relaxed by a learned potential and then loosely by DFT, which in a few left the potential's cell as it was.", "In our tests the cohesive energies of 22 transition metals missed by 0.4 eV per atom on average, and a compound carries its elements' errors in proportion.", "The states at the Fermi level are averaged over about 0.1 eV.", "A label such as Co1 counts that element's sites, in the structure's order.", "The formation energy is relative to ferromagnetic fcc Co (lower in r²SCAN than its usual form), fcc Rh and fcc Pt.", "Our list of phases has no other structure of this formula, so none was compared.", "r²SCAN puts the magnetic metals Cr, Fe and Co too low in energy beside many of their compounds, so one that has been made can seem unstable, most of all where that element is among its competing phases. In our tests, the formation energies of CoSb, Co₂P, Zr₂Co, HfCo₂, FeGe, FeSi and Cr₃Si lay about 0.1 to 0.2 eV per atom above measured ones, but those of Pt's alloys with Cr or Fe (CrPt₃, FePt, FePt₃ and Fe₃Pt) lay about as far below.", "The magnetic orders were compared without spin–orbit coupling, which is strong on Rh, and can change which is lowest.", "r²SCAN can give a metal moments that are too large, or that the real one lacks, and can choose the wrong order."], "structure": {"cell": {"a": 3.811, "b": 11.386, "c": 7.655}, "sites": [["Co", "2a", 0, 0, 0], ["Co", "2d", 0, 0, 0.5], ["Co", "4i", 0, 0.3318, 0], ["Rh", "4j", 0, 0.3353, 0.5], ["Pt", "4l", 0, 0.5, 0.2412], ["Pt", "8n", 0, 0.1657, 0.2409]], "relaxed_in": "r²SCAN", "before_relaxation": {"source": "a calculated one from the Alexandria database", "space_group": "Cmmm", "cell": {"a": 3.842, "b": 11.502, "c": 7.629}, "sites": [["Co", "2a", 0, 0, 0], ["Co", "2d", 0, 0, 0.5], ["Co", "4i", 0, 0.3329, 0], ["Rh", "4j", 0, 0.3373, 0.5], ["Pt", "4l", 0, 0.5, 0.2398], ["Pt", "8n", 0, 0.1658, 0.2406]]}}, "values": {"formation_energy_eV_per_atom": -0.111, "energy_above_hull_meV_per_atom": 11, "cohesive_energy_eV_per_atom": 5.43, "band_gap_eV": 0.0, "states_at_fermi_level_per_eV_per_atom": 0.67, "unenhanced_sommerfeld_coefficient_mJ_per_K2_per_mol_of_atoms": 1.58, "density_g_per_cm3": 16.12, "volume_Å3_per_atom": 13.84, "magnetic_order": "ferromagnetic", "kind_of_order_is_decided_in_this_method": true, "net_moment_μB_per_formula_unit": 6.4, "formation_energy_with_spin_orbit_eV_per_atom": -0.102, "band_gap_with_spin_orbit_eV": 0.0, "states_at_fermi_level_with_spin_orbit_per_eV_per_atom": 0.7, "dimensions_of_bonding": 3, "is_polar": false, "nearest_neighbours_Å": {"Co–Pt": 2.64, "Co–Rh": 2.67}, "neighbours": {"Co1": "8 Pt (4 at 2.64 and 4 at 2.65 Å) and 4 Co at 2.70 Å [cuboctahedron]", "Co2": "4 Rh at 2.67 Å and 8 Pt (4 at 2.74 and 4 at 2.75 Å) [cuboctahedron]", "Co3": "8 Pt (2 at 2.64, 4 at 2.65 and 2 at 2.66 Å) and 4 Co (2 at 2.67 and 2 at 2.70 Å) [cuboctahedron]", "Rh": "2 Co at 2.67 Å, 2 Rh at 2.72 Å and 8 Pt (2 at 2.73, 4 at 2.75 and 2 at 2.77 Å) [cuboctahedron]", "Pt1": "6 Co (2 at 2.65, 2 at 2.66 and 2 at 2.75 Å), 4 Pt at 2.68 Å and 2 Rh at 2.73 Å [cuboctahedron]", "Pt2": "5 Co (2 at 2.64, 2 at 2.65 and 1 at 2.74 Å), 4 Pt (2 at 2.68 and 2 at 2.71 Å) and 3 Rh (2 at 2.75 and 1 at 2.77 Å) [cuboctahedron]"}, "lowest_mixture_of_other_formulas": [{"formula": "CoPt2", "space_group": "I4/mmm", "share_of_atoms": 0.7, "formation_energy_eV_per_atom": -0.152, "structure_is_from": "Alexandria"}, {"formula": "Rh", "share_of_atoms": 0.167}, {"formula": "Co3Pt", "space_group": "P6_3/mmc", "share_of_atoms": 0.133, "formation_energy_eV_per_atom": -0.117, "structure_is_from": "the Materials Project"}], "energy_above_that_mixture_meV_per_atom": 11}, "run_times": {"relaxation_and_ground_state": ["The learned potential PET-OMat, first guess at the structure, which DFT may not use (12 atoms): 8 s on 4 vCPUs (AMD EPYC).", "r²SCAN single point, 13 runs (12 atoms): from 13 s (216 k-points, light settings) to 51 s (216 k-points, spin-polarised, light settings) on 4 vCPUs, summing to 7.0 min.", "r²SCAN single point, 32 runs (spin-polarised): from 11 s (12 atoms, 270 k-points, light settings) to 1.7 min (24 atoms, 150 k-points, light settings) on 16 vCPUs, summing to 25 min.", "r²SCAN relaxation, 3 runs (spin-polarised): from 24 s (12 atoms, 240 k-points, 6 steps) to 3.1 min (24 atoms, 144 k-points, 5 steps) on 16 vCPUs, summing to 4.2 min.", "r²SCAN single point with band energies (12 atoms, 600 k-points, bands at 204 k-points, spin-polarised): 39 s on 16 vCPUs (AMD EPYC).", "r²SCAN single point with density of states (12 atoms, 108 k-points, 864-point k-mesh for the density of states, spin-polarised): 35 s on 16 vCPUs (Intel Xeon).", "r²SCAN+SOC single point with density of states (12 atoms, 108 k-points, 864-point k-mesh for the density of states): 81 s on 16 vCPUs (Intel Xeon).", "Together these used 8.8 vCPU-hours."]}}